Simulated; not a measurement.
{"formula": "PrRu4P12", "space_group": "Im-3", "property": "the elastic constants, and the bulk, shear and Young's moduli", "method": {"name": "small strains, starting from the crystal as relaxed in LDA", "program": "our DFT code", "run_in": "LDA", "as_run": ["Our DFT code strained the relaxed crystal, in LDA."], "in_general": "The cell is strained slightly along each independent direction, its atoms are relaxed, and the elastic constants are read from the stresses, in the ground state's own method and magnetic order. The moduli are Hill's means for a dense polycrystal at 0 K. They say how a perfect crystal gives at first, and nothing of when it yields or breaks. Our DFT code, VASP or ABINIT gives the forces and stresses, and our own scripts fit the constants to them. Outside our DFT code they also relax the atoms, and they correct VASP's stress for its cutoff.", "caveats": ["Our PAW files hold the 4f electrons of Pr in the core, as those of a trivalent ion, so its 4f moments and levels are left out unless a method treats that shell by name."]}, "notes": ["Our DFT code strained the relaxed crystal, in LDA."], "structure": {"cell": {"a": 7.986}, "sites": [["Pr", "2a", 0, 0, 0], ["Ru", "8c", 0.25, 0.25, 0.25], ["P", "24g", 0, 0.1449, 0.3573]], "relaxed_in": "LDA", "starting_structure": "a calculated one from the Materials Project"}, "values": {"bulk_modulus_in_GPa": 186, "shear_modulus_in_GPa": 109, "Young's_modulus_in_GPa": 274}, "notes_on_the_results": {"notes": ["Elastic constants in GPa (atoms relaxed under strains of about 2%): C₁₁ = 330, C₁₂ = 114, C₄₄ = 110.", "A polycrystal, by Hill's mean: bulk modulus 186 GPa, shear modulus 109 GPa, Young's modulus 274 GPa, Poisson's ratio 0.26."]}, "run_times": {"this_calculation": ["Our DFT code, LDA relaxation in a fixed cell for the elastic constants, 2 runs (17 atoms, 10×10×10 k-mesh, 5 steps): 54 to 57 s each on 16 vCPUs (AMD EPYC)."]}}